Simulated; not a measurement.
{"formula": "HoH2", "space_group": "Fm-3m", "property": "plasma frequency and Fermi velocity", "method": {"name": "r²SCAN", "program": "Our DFT code and BoltzTraP2 26.3.1", "known_error": "In our tests on 28 metals, its plasma frequencies missed the measured ones by 13% in the median and were mostly too high, most of all in the magnets Fe and FeSn, at 1.7 and 2.6 times the measured."}, "notes": ["BoltzTraP2 interpolated the bands from 195 irreducible k-points. The sums over the Fermi surface are at 300 K, without spin–orbit coupling. The plasma frequency is Drude's, unscreened. All electrons are taken to have one mean free path λ, which isn't calculated. Correlations that make electrons heavier are left out.", "The remaining notes are on the crystal's structure and ground state.", "Ho is calculated as trivalent, with its 4f electrons held in the core, so their moment and levels are left out. Its PAW file is pslibrary's, regenerated with an added f projector that was set by agreement with VASP."], "structure": {"cell": {"a": 5.139}, "sites": [["Ho", "4a", 0, 0, 0], ["H", "8c", 0.25, 0.25, 0.25]], "relaxed_in": "r²SCAN", "starting_structure": "a measured one from the Crystallography Open Database"}, "values": {"plasma_frequency_eV": 4.93, "rms_fermi_velocity_1e5_m_per_s": 7.21, "resistivity_times_mean_free_path_1e-16_ohm_m2": 14.7}, "ground_state": {"method": "r²SCAN", "program": "our DFT code", "energy_above_hull_meV_per_atom": 0, "magnetic_order_without_4f_moments": "none"}, "run_times": {"this_property": ["Our DFT code, r²SCAN single point with band energies, 3 runs (3 atoms, 11×11×11 k-mesh): from 5 s (bands at 84 k-points) to 7 s (bands at 195 k-points) on 4 vCPUs (AMD EPYC), summing to 17 s.", "BoltzTraP2, band interpolation and Boltzmann transport, 2 runs (3 atoms, 1 band): 5 s (84 irreducible k-points) and 5 s (195 irreducible k-points) on 4 vCPUs (Intel Xeon).", "Together these used 1.8 vCPU-minutes."]}}